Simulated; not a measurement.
{"formula": "LiSr2Pt4Ge3", "space_group": "P-4m2", "property": "orbital make-up of the electronic states", "method": {"name": "r²SCAN, with Löwdin's projections of the states", "program": "our DFT code", "known_error": "In our tests on 61 crystals, our DFT code and VASP agreed within 0.05 eV on a centre and 1 point on a share nine times in ten, but another choice of orbitals often changes a share by 10 to 60% of itself, and typically moves a centre by 0.1 eV, or by 0.3 for an early metal's d and 0.7 for a metal's p."}, "notes": ["Our DFT code projects the states on free atoms' orbitals, made orthogonal by Löwdin's method, and our own script averages over energy, so counts and shares are approximate.", "A shell's centre is the mean energy of the middle 80% of its filled states, over all its element's atoms, and its marks are the means around their 10% and 90% points. Its count includes its share of the bonds, so a formally empty shell has one too.", "Energies are from the Fermi level, and states are counted down to −12 eV, or −17 for Ge 4s and Ge 4p. A shell may have gaps between its marks, so its centre is a mean and needn't be a level. Weight in a distant band can pull a mark far out, and the centre too.", "Densities of states are of both spins, and are converged to about 5%, except beside narrow peaks and in dips. Those at the Fermi level are averaged over about 0.1 eV, so beside a steep edge they take in its tail.", "The rest of the states lies in shells that aren't named, such as most elements' outer s, or in no orbital, as between the atoms. Most metals' empty p shells aren't projected on, so their neighbours' counts and shares take in part of that weight.", "The empty d shell of Sr is projected on for the shares, and not for the counts.", "The d shell of Sr is wide enough to take in part of the neighbours' states, so its weight at the Fermi level can be too high.", "These states are calculated without spin–orbit coupling, which would split Pt 5d."], "structure": {"cell": {"a": 4.322, "c": 10.372}, "sites": [["Li", "1a", 0, 0, 0], ["Sr", "2g", 0, 0.5, 0.2459], ["Pt", "1c", 0.5, 0.5, 0.5], ["Pt", "1d", 0, 0, 0.5], ["Pt", "2g", 0, 0.5, 0.8687], ["Ge", "1b", 0.5, 0.5, 0], ["Ge", "2g", 0, 0.5, 0.6275]], "relaxed_in": "r²SCAN", "starting_structure": "a calculated one from the Alexandria database"}, "values": {"filled_shells": {"Pt 5d": {"electrons_per_atom": 9.2, "centre_eV": -3.54, "lower_mark_eV": -5.2, "upper_mark_eV": -2.0}, "Ge 4s": {"electrons_per_atom": 1.6, "centre_eV": -9.1, "lower_mark_eV": -10.5, "upper_mark_eV": -2.5}, "Ge 4p": {"electrons_per_atom": 3.1, "centre_eV": -3.65, "lower_mark_eV": -5.9, "upper_mark_eV": -0.5}}, "states_at_the_fermi_level_per_eV_per_atom": 0.47, "mean_states_per_eV_per_atom_in_ranges_from_the_fermi_level": {"−1.5 to 0 eV": 0.38, "−0.3 to 0 eV": 0.49, "0 to 0.3 eV": 0.49, "0 to 1.5 eV": 0.41}, "shares_at_the_fermi_level_percent": {"Ge 4p": 37, "Pt 5d": 32, "Sr 4d": 17, "Ge 4s": 3, "the rest": 12}, "states_at_the_fermi_level_per_eV_per_atom_of_its_element": {"Sr 4d": 0.39, "Pt 5d": 0.38, "Ge 4s": 0.05, "Ge 4p": 0.58}}, "ground_state": {"method": "r²SCAN", "program": "our DFT code", "energy_above_hull_meV_per_atom": 0, "magnetic_order": "none"}, "notes_on_the_results": {"notes": ["Within 1.5 eV of the Fermi level the density of states, per eV and atom and averaged over about 0.1 eV, is highest (0.55) at −0.35 eV. Within 1.5 eV of the Fermi level it is lowest (0.22) at the lower end of that range."]}, "run_times": {"this_property": ["Our DFT code, r²SCAN single point with density of states, 2 runs (10 atoms, 256 k-points, 1,575-point k-mesh for the density of states): 42 to 45 s each on 16 vCPUs (Intel Xeon).", "Of these, the runs added for the analysis of the shells (methods run: r²SCAN) used 11 vCPU-minutes.", "Of these, the runs added for the analysis of the Fermi level (methods run: r²SCAN) used 12 vCPU-minutes.", "A calculation may also rest on runs that weren't added for it."]}}